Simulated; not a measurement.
{"formula": "RbAg2AuSe2", "space_group": "Pnnm", "property": "Mössbauer parameters", "of": {"nucleus": "197Au"}, "method": {"name": "r²SCAN+rVV10", "program": "dft", "known_error": "Those of linear gold(I) were 11 to 38% too small, and those of square-planar gold(III) up to 1.9 mm/s off, most of all where the measured one is near zero."}, "notes": ["Spin–orbit coupling is left out, which can move the gradients at and beside Au. In our tests it moved some heavy elements' by next to nothing, and Bi's in Bi₂Se₃ by over half.", "The remaining notes are on the crystal's structure and ground state.", "r²SCAN+rVV10 puts Cu's and Ag's filled d levels too high, so such a compound's gap is typically 0.6 to 1.1 eV too narrow, and can close."], "structure": {"cell": {"a": 7.28, "b": 9.534, "c": 4.623}, "sites": [["Rb", "2a", 0, 0, 0], ["Ag", "4g", 0.4381, 0.1763, 0], ["Au", "2c", 0, 0.5, 0], ["Se", "4g", 0.2315, 0.6882, 0]], "relaxed_in": "r²SCAN+rVV10", "starting_structure": "a calculated one from the Alexandria database"}, "values": {"sites": {"Au": {"isomer_shift_mm_per_s": null, "quadrupole_splitting_mm_per_s": -3.54, "Vzz_1e21_V_per_m2": -33.0, "asymmetry": 0.25, "Vzz_axis": "towards a neighbouring Se"}}}, "ground_state": {"method": "r²SCAN+rVV10", "program": "dft", "energy_above_hull_meV_per_atom": 59, "magnetic_order": "none"}, "notes_on_the_results": {"notes": ["The parameters are for atoms at rest. Velocities are for the γ ray of 77.3 keV. The splitting has the sign of eQVzz, for the ground level's tabulated quadrupole moment Q of +547 mb (Stone, IAEA, INDC(NDS)-0833, 2021).", "At Au the isomer shift comes out as +1.59 mm/s.", "By Löwdin's projections in the DFT code, Au's d orbitals hold 9.72 electrons, and dxy + dx²−y² − (dxz + dyz)/2 − dz² is +0.20, with z along the axis of Vzz. These counts move charge from anions to cations, so they compare only between sites with like neighbours, and to about 0.03 electron. A positive imbalance makes Vzz more positive, but uneven p orbitals, which aren't counted, often outweigh it.", "The isomer shift is against a source in Pt, from the density at the nucleus by a straight line that is fitted to the measured shifts of 12 sites. It misses those by nearly a fifth of their range, so the shift isn't given as a value."]}, "run_times": {"this_property": ["r²SCAN+rVV10 single point with electric field gradients (12 atoms, 120 k-points): 18 s on 4 vCPUs (Intel Xeon).", "r²SCAN+rVV10 single point (12 atoms, 120 k-points): 40 s on 4 vCPUs (Intel Xeon).", "Together these used 3.9 vCPU-minutes."]}}